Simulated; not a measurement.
{"formula": "BiCrI6", "space_group": "C2", "property": "orbital make-up of the electronic states", "method": {"name": "r²SCAN+U+rVV10 (U = 1 eV on Cr), with Löwdin's projections of the states", "program": "our DFT code", "known_error": "In our tests on eleven compounds of Cr to Ni, VASP's U, which acts on other orbitals than our DFT code's, gave the d states 1 to 9 points more of the valence edge, in one made the lowest empty state another band's, and moved the d states' centre up by up to 0.4 eV and the anion's p down by up to 0.6 in the five where those were compared, while another choice of orbitals often changes a share by 10 to 60% of itself."}, "notes": ["Our DFT code projects the states on free atoms' orbitals, made orthogonal by Löwdin's method, and our own script averages over energy, so counts and shares are approximate.", "A shell's centre is the mean energy of the middle 80% of its filled states, over all its element's atoms, and its marks are the means around their 10% and 90% points. Its count includes its share of the bonds, so a formally empty shell has one too.", "Energies are from the valence-band top, and states are counted down to −17 eV. A shell may have gaps between its marks, so its centre is a mean and needn't be a level. Weight in a distant band can pull a mark far out, and the centre too.", "The U lowers the filled states of the shell that it acts on and raises the empty ones, so these figures depend on its size.", "The shares of the highest filled and the lowest empty state are means over any states that are degenerate with them. Those within 0.3 eV can differ, since a flatter band nearby can outweigh that state.", "The rest of the states lies in shells that aren't named, such as most elements' outer s, or in no orbital, as between the atoms. Most metals' empty p shells aren't projected on, so their neighbours' counts and shares take in part of that weight.", "These states are calculated without spin–orbit coupling, which would split Bi 6p and I 5p.", "The remaining notes are on the crystal's structure and ground state.", "In our tests on five chlorides and bromides, the gap in r²SCAN with a U was up to 1.5 eV too narrow.", "With spin–orbit coupling a gap in r²SCAN+U+rVV10 is usually too narrow, so it needn't be nearer the real one than the gap without.", "r²SCAN+U+rVV10 can choose the wrong magnetic order, or give one to a crystal that really has none."], "values": {"filled_shells": {"Bi 6s": {"electrons_per_atom": 2.0, "centre_eV": -10.19, "lower_mark_eV": -13.0, "upper_mark_eV": -4.0}, "Bi 6p": {"electrons_per_atom": 2.3, "centre_eV": null, "lower_mark_eV": null, "upper_mark_eV": -1.7}, "Cr 3d": {"electrons_per_atom": 4.7, "centre_eV": -2.39, "lower_mark_eV": -3.6, "upper_mark_eV": -1.2}, "I 5p": {"electrons_per_atom": 5.2, "centre_eV": -1.73, "lower_mark_eV": -3.6, "upper_mark_eV": -0.4}}, "shares_within_0.3_eV_of_the_valence_band_top_percent": {"I 5p": 93, "Bi 6s": 4, "Cr 3d": 2, "the rest": 1}, "shares_within_0.3_eV_of_the_conduction_band_bottom_percent": {"Cr 3d": 47, "I 5p": 47, "Bi 6p": 2, "the rest": 4}, "shares_of_the_highest_filled_state_percent": {"I 5p": 89, "Bi 6s": 8, "Cr 3d": 2, "the rest": 1}, "shares_of_the_lowest_empty_state_percent": {"Cr 3d": 53, "I 5p": 41, "Bi 6p": 1, "the rest": 5}, "other_spins_edge_below_the_valence_band_top_eV": 0.08, "other_spins_edge_above_the_conduction_band_bottom_eV": 1.71, "top_and_bottom_have_opposite_spins": false}, "structure": {"cell": {"a": 7.299, "b": 12.67, "c": 7.187, "beta": 109.39}, "sites": [["Bi", "2a", 0, 0, 0], ["Cr", "2a", 0, 0.6671, 0], ["I", "4c", 0.2343, 0.817, 0.2489], ["I", "4c", 0.2266, 0.6705, 0.7603], ["I", "4c", 0.2272, 0.5143, 0.2459]], "relaxed_in": "r²SCAN+U+rVV10 (U = 1 eV on Cr)", "starting_structure": "a calculated one from the Open Quantum Materials Database"}, "ground_state": {"method": "r²SCAN+U+rVV10", "program": "our DFT code", "energy_above_hull_meV_per_atom": 24, "magnetic_order": "ferromagnetic"}, "notes_on_the_results": {"notes": ["Part of Bi 6p lies far down, among the s bands, which pull its lower mark down to −10.3 eV, and can pull its centre too, which comes out at −3.70 eV, so neither is given as a value."]}, "run_times": {"this_property": ["Our DFT code, r²SCAN+U+rVV10 single point with density of states (8 atoms, 4×4×4 k-mesh, 648-point k-mesh for the density of states, spin-polarised): 2.6 min on 16 vCPUs (Intel Xeon)."]}}